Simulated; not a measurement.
{"formula": "C6H4N3NaO3S", "space_group": "P2_1/c", "property": "band gap", "method": {"name": "HSE06, without phonons or spin–orbit coupling, but for the values that name the coupling", "program": "dft", "known_error": "In our tests on crystals other than halides to which it gave 4 to 6 eV, HSE06 missed 14 measured band gaps by 0.4 eV on average, nearly always too narrow, and 28 edges of absorption by as much, either way."}, "notes": ["Coordinates of k are in the reciprocal axes of the conventional cell."], "structure": {"cell": {"a": 17.652, "b": 8.207, "c": 5.813, "beta": 92.23}, "sites": [["Na", "4e", 0.0185, 0.1866, 0.1328], ["C", "4e", 0.1957, 0.5036, 0.2415], ["C", "4e", 0.2117, 0.586, 0.4475], ["C", "4e", 0.2521, 0.0822, 0.6322], ["C", "4e", 0.2847, 0.5842, 0.5437], ["C", "4e", 0.3253, 0.0851, 0.7291], ["C", "4e", 0.3415, 0.0018, 0.9347], ["O", "4e", 0.0539, 0.0558, 0.8113], ["O", "4e", 0.0804, 0.672, 0.0696], ["O", "4e", 0.1005, 0.1067, 0.4308], ["N", "4e", 0.4166, 0.0126, 0.0247], ["N", "4e", 0.4336, 0.5685, 0.6971], ["N", "4e", 0.4567, 0.6371, 0.8533], ["H", "4e", 0.1673, 0.651, 0.5323], ["H", "4e", 0.2385, 0.1472, 0.4738], ["H", "4e", 0.297, 0.6482, 0.7043], ["H", "4e", 0.3701, 0.1518, 0.6483], ["S", "4e", 0.1015, 0.5042, 0.1267]], "relaxed_in": "r²SCAN+rVV10", "starting_structure": "a measured one from the Crystallography Open Database"}, "values": {"band_gap_eV": 4.34, "gap_type": "direct", "valence_top_at": "Γ", "conduction_bottom_at": "Γ", "least_direct_gap_eV": 4.34, "band_gap_with_spin_orbit_eV": 4.34}, "ground_state": {"method": "r²SCAN+rVV10", "program": "dft", "energy_above_hull_meV_per_atom": 307, "band_gap_eV": 3.55, "magnetic_order": "none"}, "notes_on_the_results": {"notes": ["The valence bands are as high at the zone-boundary point k = (0.5, 0, 0), to within 0.01 eV.", "Spin–orbit coupling doesn't change the gap in r²SCAN on this structure, and so is taken not to change HSE06's."]}, "run_times": {"this_property": ["HSE06 single point with band energies (72 atoms, 8 k-points, bands at 4 k-points): 37 s on 32 vCPUs (AMD EPYC).", "r²SCAN single point, 2 runs (72 atoms): 9 s (12 k-points) and 20 s (56 k-points) on 16 vCPUs (AMD EPYC).", "r²SCAN single point with band energies, 2 runs (72 atoms, 12 k-points): 12 s (bands at 10 k-points) and 19 s (bands at 27 k-points) on 16 vCPUs (AMD EPYC).", "r²SCAN+SOC single point with band energies (72 atoms, 12 k-points, with a search for the band edges over many further k-points): 37 s on 16 vCPUs (AMD EPYC).", "Together these used 46 vCPU-minutes.", "Of these, the runs added for a study of the band edges with spin–orbit coupling (methods run: r²SCAN, r²SCAN+SOC) used 26 vCPU-minutes.", "A calculation may also rest on runs that weren't added for it."]}}